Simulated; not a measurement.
{"material": "amorphous Ti₅₉Pb₄₁ oxide", "family": "optical oxide films and glasses", "design": {"base": "Ti", "second": "Pb", "second_percent": 41, "third": null, "third_percent": 0, "fourth": null, "fourth_percent": 0}, "nominal_atomic_percent": {"O": 61.39, "Pb": 15.83, "Ti": 22.78}, "method": "One cell of this glass, which learned potentials quenched from the melt and DFT then relaxed. One cell's values scatter about the glass's. Springs kept the hot anions from pairing. So fast a quench leaves more disorder than a real glass has, and the composition may really crystallise or unmix. VASP then calculated the cells in r²SCAN+rVV10 at one k-point, without spin. A cell counts as relaxed if no force is over 0.15 eV/Å. A learned potential proposes how the ions follow a strain or a field, and directions in which it slides are pinned. That can leave one cell's modulus a fifth too high. The moduli are Voigt's averages, an upper bound. Neighbours are counted within 1.32 times the cation's usual distance to its three nearest anions, and their means are over the cations. The mean bond length averages each kind of bond's median. The formation energy is from the elements' crystals and molecules, whose runs had their own cutoff and k-meshes, with no correction. The electrons' responses are plain r²SCAN's. The spectrum is of independent electrons on a finer mesh, with the empty bands raised by HSE06's shift. Tauc's line is fitted where α is 30,000 to 200,000 per cm, and no gap is given where it ends well below the cells' lowest transitions. The index is at 633 nm, from ε∞ in a finite field, with that spectrum's dispersion.", "check_against_measurements": {"summary": "Against measurements on dense films and bulk glasses of oxides and oxynitrides, this method's mean error, and its root-mean-square error in a change, were: density 1% low and 5% (45 cases); Young's modulus 18% low and 21% (29 cases); index 1% high and 3% (34 cases); dielectric constant κ 3% low and 37% (76 cases); Tauc gap 13% low and 23% (31 cases, and 1 with no value). Over amorphous materials of all sorts, they were 1% high and 2% for 50 bond lengths, and 1% high and 13% for 53 coordination numbers. No formation energy or thermal conductivity was compared.", "properties": {"density": {"bar": "met", "least_change_taken_as_resolved": "12%"}, "Young's modulus": {"bar": "missed, with an error in a change of 21% (23% among films), against a bar of 11% and 64% for predicting no change", "least_change_taken_as_resolved": "26%"}, "refractive index": {"bar": "missed, with an error in a change of 4.1% among films, against a bar of 3.5% and 19% for predicting no change", "least_change_taken_as_resolved": "7%"}, "dielectric constant κ": {"bar": "missed, with an error in a change of 37% (45% among films), against a bar of 15% and 90% for predicting no change", "least_change_taken_as_resolved": "57%"}, "Tauc gap": {"bar": "missed, with an error in a change of 23%, against a bar of 9% and 39% for predicting no change", "least_change_taken_as_resolved": "26%"}, "mean bond length": {"bar": "missed, with an error in a change of 2.7% among films, against a bar of 2% and 22% for predicting no change", "least_change_taken_as_resolved": "4%"}, "mean coordination number": {"bar": "missed, with an error in a change of 13% (15% among films), against a bar of 10% and 69% for predicting no change", "least_change_taken_as_resolved": "17%"}}}, "atoms_in_the_cell": {"O": 62, "Pb": 16, "Ti": 23}, "density_g_per_cm3": 6.161, "youngs_modulus_gpa": 61.59, "mean_coordination": 5.462, "mean_bond_length_angstrom": 2.197, "formation_energy_ev_per_atom": -2.684, "bulk_modulus_gpa": 61.684, "shear_modulus_gpa": 23.092, "failures": [], "structure_from_the_learned_potential": {"cubic_cell_side_angstrom": 11.386, "positions_angstrom": {"O": [[4.771, 0.807, 7.927], [10.132, 11.187, 1.205], [8.401, 1.169, 0.053], [5.782, 8.121, 0.405], [3.831, 3.455, 8.355], [10.279, 3.047, 0.143], [3.899, 5.981, 9.433], [0.077, 9.843, 5.054], [7.794, 9.279, 4.995], [0.866, 1.09, 0.073], [10.3, 4.916, 9.586], [3.172, 6.207, 6.056], [7.383, 3.565, 0.736], [10.68, 0.754, 9.543], [8.812, 2.568, 5.87], [5.579, 8.714, 3.28], [9.633, 8.038, 6.375], [5.874, 2.081, 10.493], [2.932, 8.655, 4.942], [5.559, 7.797, 6.12], [7.531, 1.578, 2.844], [4.376, 1.838, 5.058], [8.485, 9.984, 10.452], [7.006, 6.758, 2.616], [6.305, 2.901, 6.796], [6.466, 11.21, 0.98], [6.559, 7.234, 9.133], [2.1, 10.194, 3.009], [0.732, 4.069, 4.447], [9.369, 7.415, 3.771], [5.254, 2.642, 1.655], [1.535, 7.976, 7.918], [3.73, 3.61, 10.945], [11.042, 5.921, 7.053], [0.922, 8.911, 0.022], [1.59, 10.682, 9.137], [9.434, 11.188, 4.272], [1.052, 3.284, 9.585], [1.413, 3.699, 1.133], [5.354, 5.62, 0.953], [7.968, 5.15, 7.429], [9.695, 10.642, 7.189], [6.891, 4.26, 4.4], [0.782, 8.091, 2.568], [1.524, 5.722, 10.554], [11.002, 5.617, 1.272], [3.324, 7.748, 1.512], [0.655, 7.114, 5.054], [1.797, 5.059, 7.894], [9.469, 4.981, 5.043], [4.38, 6.293, 3.54], [10.088, 2.303, 3.788], [3.478, 10.325, 0.752], [7.156, 0.581, 5.561], [6.265, 4.776, 10.048], [6.862, 9.871, 7.733], [3.093, 1.204, 10.143], [4.943, 10.649, 5.685], [8.248, 9.302, 1.988], [11.154, 3.184, 6.931], [8.255, 6.434, 11.151], [1.819, 1.388, 7.632]], "Pb": [[2.751, 10.749, 7.119], [5.496, 5.657, 7.819], [2.519, 3.16, 6.408], [4.853, 3.788, 3.695], [2.638, 7.752, 10.011], [4.555, 10.779, 3.275], [10.379, 7.797, 1.076], [11.105, 9.592, 9.303], [8.32, 3.492, 9.999], [8.865, 6.868, 8.68], [5.231, 10.09, 10.783], [1.514, 5.414, 2.725], [11.294, 0.438, 3.114], [2.778, 1.822, 1.01], [8.379, 4.906, 2.517], [8.106, 0.125, 8.573]], "Ti": [[10.441, 1.232, 11.313], [5.098, 7.313, 2.028], [8.443, 1.317, 4.422], [2.194, 9.189, 1.365], [1.448, 6.615, 6.806], [0.048, 4.383, 8.261], [1.288, 1.118, 9.401], [10.588, 3.49, 5.146], [4.477, 2.031, 9.322], [7.695, 8.287, 3.326], [6.857, 1.729, 1.151], [9.642, 9.811, 5.673], [0.207, 4.423, 11.381], [5.486, 3.983, 0.156], [6.316, 9.511, 6.136], [1.273, 8.844, 4.138], [8.334, 10.67, 0.671], [2.762, 4.607, 9.647], [10.218, 6.717, 5.314], [4.157, 7.318, 5.031], [7.646, 3.955, 6.083], [6.549, 6.617, 10.833], [5.555, 1.24, 6.244]]}}, "structure_relaxed_by_dft": {"cubic_cell_side_angstrom": 11.338, "positions_angstrom": {"O": [[4.74, 0.749, 7.921], [10.062, 11.182, 1.238], [8.358, 1.147, 11.318], [5.74, 8.102, 0.379], [3.801, 3.444, 8.335], [10.208, 3.04, 0.155], [3.882, 5.959, 9.404], [0.099, 9.829, 5.098], [7.764, 9.256, 4.974], [0.856, 1.066, 0.106], [10.243, 4.895, 9.553], [3.156, 6.053, 6.018], [7.377, 3.553, 0.672], [10.647, 0.736, 9.497], [8.792, 2.534, 5.87], [5.58, 8.708, 3.226], [9.575, 7.985, 6.324], [5.853, 2.085, 10.437], [2.905, 8.567, 5.018], [5.53, 7.711, 6.119], [7.553, 1.542, 2.754], [4.362, 1.852, 5.064], [8.485, 9.939, 10.381], [6.973, 6.727, 2.632], [6.307, 2.818, 6.874], [6.422, 11.159, 0.937], [6.568, 7.224, 9.059], [2.142, 10.166, 3.076], [0.702, 4.157, 4.447], [9.362, 7.425, 3.71], [5.25, 2.648, 1.637], [1.514, 7.902, 7.871], [3.71, 3.626, 10.932], [10.983, 5.842, 6.982], [0.94, 8.925, 0.052], [1.618, 10.604, 9.129], [9.427, 11.17, 4.273], [1.039, 3.272, 9.562], [1.38, 3.716, 1.108], [5.358, 5.609, 0.954], [7.977, 5.071, 7.433], [9.673, 10.575, 7.2], [6.83, 4.104, 4.392], [0.79, 8.101, 2.576], [1.483, 5.73, 10.507], [10.882, 5.604, 1.289], [3.292, 7.683, 1.48], [0.646, 7.09, 5.02], [1.768, 5.018, 7.876], [9.361, 4.97, 4.99], [4.352, 6.289, 3.515], [10.037, 2.362, 3.735], [3.517, 10.303, 0.865], [7.106, 0.609, 5.463], [6.274, 4.773, 9.984], [6.841, 9.819, 7.706], [3.096, 1.19, 10.162], [4.931, 10.589, 5.7], [8.206, 9.269, 1.955], [11.133, 3.112, 6.889], [8.24, 6.491, 11.142], [1.844, 1.366, 7.641]], "Pb": [[2.749, 10.656, 7.079], [5.472, 5.599, 7.796], [2.491, 3.146, 6.364], [4.782, 3.769, 3.672], [2.623, 7.75, 9.973], [4.572, 10.796, 3.148], [10.292, 7.801, 1.084], [11.023, 9.559, 9.27], [8.266, 3.448, 9.831], [8.874, 6.858, 8.618], [5.15, 10.071, 10.696], [1.529, 5.458, 2.679], [11.287, 0.494, 3.082], [2.745, 1.853, 1.057], [8.386, 4.863, 2.448], [8.077, 0.15, 8.548]], "Ti": [[10.388, 1.241, 11.268], [5.099, 7.283, 2.007], [8.419, 1.337, 4.373], [2.181, 9.137, 1.405], [1.428, 6.551, 6.754], [0.037, 4.322, 8.219], [1.299, 1.073, 9.382], [10.529, 3.514, 5.123], [4.449, 1.997, 9.269], [7.646, 8.278, 3.31], [6.837, 1.734, 1.098], [9.613, 9.777, 5.66], [0.149, 4.437, 11.328], [5.469, 3.984, 0.143], [6.277, 9.425, 6.123], [1.284, 8.835, 4.164], [8.289, 10.635, 0.646], [2.729, 4.59, 9.636], [10.165, 6.679, 5.242], [4.116, 7.229, 5.05], [7.596, 3.888, 6.086], [6.544, 6.624, 10.759], [5.531, 1.203, 6.23]]}}, "run_times": ["melt and quench on the learned potential PET-MAD-S 1.6 (with VASP's single points, to correct its pressure), 6 runs (101 atoms): 4,899 to 6,882 s each on 4 vCPUs (AMD EPYC, Intel Xeon).", "r²SCAN+rVV10 relaxation in VASP, 6 runs (101 atoms): 851 to 2,840 s each on 16 vCPUs (AMD EPYC, Intel Xeon).", "r²SCAN response to a field in VASP, 4 runs (101 atoms): 1,049 to 4,000 s each on 16 vCPUs (AMD EPYC, Intel Xeon).", "r²SCAN response to a field in VASP (again, by damped steps, as the Born charges had missed their sum rule), 4 runs (101 atoms): 1,712 to 4,540 s each on 16 vCPUs (AMD EPYC, Intel Xeon).", "r²SCAN+rVV10 force constants in VASP, 4 runs (101 atoms): 1,287 to 1,942 s each on 16 vCPUs (AMD EPYC, Intel Xeon).", "r²SCAN+rVV10 elastic constants in VASP, 6 runs (101 atoms): 1,068 to 3,115 s each on 16 vCPUs (AMD EPYC, Intel Xeon).", "HSE06 levels in VASP, 4 runs (101 atoms): 304 to 446 s each on 16 vCPUs (AMD EPYC, Intel Xeon).", "r²SCAN optical spectrum in VASP, 4 runs (101 atoms): 732 to 1,098 s each on 16 vCPUs (AMD EPYC, Intel Xeon)."]}